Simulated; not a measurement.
{"formula": "Zr5In4Ga", "space_group": "P4/mmm", "property": "Bader charges", "method": {"name": "r²SCAN, with Bader's analysis of the density", "program": "our DFT code", "known_error": "In our tests on over 100 crystals, our DFT code's and VASP's mean charges of an element differed by 0.01 e in the median, and by about 0.3 e at most, in perchlorates, where our DFT code's match a calculation with all the electrons."}, "notes": ["Sites are numbered by element in the order of the structure's list, and are given only where an element's atoms differ by 0.05 e or more.", "A Bader charge is not an oxidation state: in a salt it's usually smaller, and in an alloy it also counts how the atoms share the space.", "Our own script averages the atoms' charges, and gives any maximum of the density on a bond between two like atoms of a non-metal or metalloid to those atoms.", "Electrons between the atoms, as in an electride, count as an atom's unless the density has a maximum there."], "values": {"mean_charges_e": {"Zr": 0.9, "In": -0.86, "Ga": -1.09}, "charges_of_unlike_sites_e": {"Zr1": 0.86, "Zr2": 0.87, "Zr3": 0.95}, "mean_basin_volumes_Å3": {"Zr": 18.0, "In": 25.4, "Ga": 21.2}}, "structure": {"cell": {"a": 3.125, "c": 21.821}, "sites": [["Zr", "1a", 0, 0, 0], ["Zr", "2g", 0, 0, 0.2038], ["Zr", "2g", 0, 0, 0.4123], ["In", "2h", 0.5, 0.5, 0.1023], ["In", "2h", 0.5, 0.5, 0.3071], ["Ga", "1d", 0.5, 0.5, 0.5]], "relaxed_in": "r²SCAN", "starting_structure": "a calculated one from the Alexandria database"}, "ground_state": {"method": "r²SCAN", "program": "our DFT code", "energy_above_hull_meV_per_atom": 27, "magnetic_order": "none"}, "run_times": {"this_property": ["Our DFT code, r²SCAN single point with Bader charges (10 atoms, 484 k-points): 30 s on 4 vCPUs (AMD EPYC)."]}}